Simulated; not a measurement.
{"material": "amorphous SiO₂/largely crystalline HfO₂ with an oxide layer of 75% Ti and 25% Yb", "family": "dipole layers between amorphous silica and largely crystalline hafnia", "design": {"dopant": "Ti", "codopant": "Yb", "share": 25}, "added_cations_1e14_per_cm2": {"Ti": 5.44, "Yb": 1.81}, "method": "Learned potentials made this structure. NEP89 quenched the two films, and PET-MAD relaxed them, and then, with every mass set to 25 u, melted the middle of the stack at 5000 K, held it at 3200 K for 4.5 ps, cooled it to 1400 K in 9 ps and then to 100 K, and relaxed it. r²SCAN in VASP at 420 eV (PAW, Γ point, dipole correction) then relaxed it for up to 12 steps, towards 0.12 eV/Å. Atoms tagged 0 stayed where the potentials put them, and those tagged 2 moved as one body. A threshold shift is the vacuum step of a blank, which is the same stack with a layer of HfO₂, less this stack's. The learned potential is poor for open 4f shells, so it melted Lu in place of Yb, and only the DFT relaxation tells the two apart. There Yb is trivalent, with its 4f electrons held in the core, so their levels are left out of the gap. Our DFT code has no PAW file of Eu, Gd or Yb with 4f in the core, so VASP calculated these cells. The undoped ones are our DFT code's.", "check_against_measurements": "This method missed its check: for six elements, differences between mean shifts were 0.32 V off, where 0.25 was allowed and predicting no change gives 0.44. That supports a large change's direction, and not its size. The other quantities are unchecked. Measured with Ti alone, in other stacks: about +0.25 V for 1 nm of its oxide (Maeng et al., Applied Physics Letters 96, 082905, 2010). No measured shift was compared for Yb.", "limits": "There is no silicon channel, gate metal or fixed charge, and the layer was put at the interface by hand. The potentials have no explicit long-range electrostatics. PET-MAD's energies favour large dipoles more than r²SCAN's do, so it probably exaggerates differences between layers. The slab's free faces can set its gap. The melt's height is fixed by an assumed volume for each oxide, which the added thickness mostly repeats.", "note": "This is one small glass. Its step scatters from glass to glass by 0.6 to 1.2 V, depending on the layer, so only the mean of many is a prediction. A state's shares are of its weight inside VASP's PAW spheres, and another division would give other shares.", "zero_of_the_shifts": "The blank only adds HfO₂ to HfO₂, which should shift nothing, yet its vacuum step lies 0.26 ± 0.05 V from that of the stack with no layer, for an unknown cause. So the zero of these shifts is unsure by about that much, and those from the blank were mostly more negative than the measured ones. This layer's mean shift is negative from the blank and positive from the stack with no layer, so the calculation doesn't show which way it moves a threshold.", "threshold_shift_of_all_cells_V": {"mean": -0.087, "standard_error": 0.07, "cells": 126, "mean_from_the_stack_with_no_layer": 0.182}, "r2SCAN": {"vacuum_step_hafnia_less_silica_eV": -1.614, "slab_gap_eV": 3.486, "highest_filled_state_shares": {"O": 0.9, "Si": 0.0, "Hf": 0.02, "Ti": 0.03, "Yb": 0.04}, "lowest_empty_state_shares": {"O": 0.09, "Si": 0.01, "Hf": 0.05, "Ti": 0.86, "Yb": 0.0}, "threshold_shift_V": 0.646, "largest_force_left_eV_per_angstrom": 0.164, "dopants": {"Ti": {"effective_coordination_number": 4.25, "oxygen_bond_angstrom": 1.871, "share_of_its_oxygens_on_Si": 0.25, "share_of_its_oxygens_on_Hf": 0.67}, "Yb": {"effective_coordination_number": 5.95, "oxygen_bond_angstrom": 2.246, "share_of_its_oxygens_on_Si": 0.45, "share_of_its_oxygens_on_Hf": 0.55}}, "Si_O_Si_bridges": 42, "oxygens_on_one_Si": 13, "O_O_bonds": 0}, "structure_from_the_learned_potentials": {"cell_angstrom": [10.5, 10.5, 29.0], "elements": "O O O Si O O Si O O Si Si Si O O Si Si O Si O Si O Si Si Si O O Si O Si O O O Si Si O O Si O O Si O O Si O O O O O O O O O O Si O Si Si O O Si O O O O O O O O Si O O O O Hf Hf O O O O O O O O Hf Hf O O Hf O O O Hf O O O O Hf Hf O O O O Hf O Hf O O O Hf O Hf Hf O O O O O Hf Hf Hf O O O Hf Hf O O Hf O Hf O O O Hf O Hf O O O O Hf O Hf O O Ti Ti O O Ti Yb O O Ti O O O Yb O O O O Ti O Ti O O", "tags": "01101111001111000100001000001101110101111011110100001100111001111000101021211221222121121211111111222211122221221211122112212211122222112112221111111111111111111111111", "positions_angstrom": [[9.99, 1.163, 5.323], [6.193, 1.078, 14.305], [2.88, 6.081, 14.812], [6.334, 0.602, 7.112], [10.26, 8.312, 9.252], [5.278, 6.352, 19.624], [8.166, 2.284, 10.65], [0.454, 9.444, 11.322], [8.33, 4.993, 7.815], [7.31, 4.896, 9.079], [0.183, 1.787, 9.245], [4.459, 8.567, 9.87], [6.726, 7.916, 12.255], [0.638, 2.813, 10.466], [10.016, 8.405, 7.703], [2.273, 7.023, 6.933], [2.165, 5.665, 6.034], [7.586, 6.775, 11.553], [5.89, 4.426, 8.399], [10.462, 2.546, 6.112], [2.137, 4.033, 8.104], [7.879, 7.685, 5.889], [1.067, 5.954, 11.844], [8.198, 4.75, 6.198], [9.816, 9.944, 7.202], [5.176, 10.099, 6.56], [4.969, 8.501, 6.782], [7.59, 0.715, 6.094], [3.263, 3.715, 19.755], [7.176, 6.186, 10.054], [8.616, 7.689, 7.327], [2.07, 7.025, 18.356], [0.055, 3.011, 12.005], [9.629, 8.739, 10.662], [2.608, 6.528, 8.458], [7.766, 3.664, 9.984], [9.007, 10.452, 5.877], [0.327, 4.586, 12.347], [3.493, 4.842, 10.326], [6.916, 10.358, 10.08], [2.466, 0.525, 11.809], [3.49, 7.952, 6.338], [3.966, 5.942, 11.461], [9.133, 7.376, 11.357], [9.165, 1.439, 9.683], [1.368, 10.241, 14.155], [8.546, 9.016, 5.126], [8.96, 2.656, 11.997], [6.987, 0.029, 8.477], [0.841, 7.789, 6.982], [8.214, 6.169, 5.355], [1.482, 3.083, 5.751], [4.591, 7.208, 10.696], [2.742, 0.24, 13.402], [6.249, 7.796, 6.044], [5.566, 3.624, 7.0], [2.28, 5.185, 9.286], [7.938, 5.536, 12.552], [1.234, 0.556, 9.388], [2.477, 4.132, 6.519], [10.492, 2.224, 7.694], [6.906, 1.291, 10.857], [5.508, 9.664, 10.497], [2.94, 9.168, 10.001], [5.014, 3.914, 14.98], [5.664, 2.043, 7.312], [4.088, 3.887, 6.372], [4.992, 8.235, 8.371], [1.792, 10.151, 10.626], [6.736, 4.058, 5.951], [1.008, 5.67, 10.218], [9.41, 3.754, 5.768], [3.632, 0.291, 21.861], [8.832, 0.425, 19.651], [2.219, 5.548, 22.346], [8.924, 10.347, 15.087], [2.412, 8.988, 20.256], [8.84, 2.049, 23.825], [8.842, 9.045, 23.826], [10.443, 0.002, 18.484], [1.104, 0.298, 22.06], [6.355, 3.799, 22.061], [0.782, 9.049, 23.872], [6.422, 5.56, 18.242], [10.136, 0.297, 23.452], [9.798, 4.585, 14.718], [8.661, 2.366, 15.686], [2.22, 9.048, 22.346], [4.765, 3.593, 19.106], [8.841, 5.549, 23.828], [10.269, 5.51, 19.73], [8.924, 3.732, 19.721], [0.4, 8.389, 16.09], [6.226, 9.478, 15.944], [7.991, 5.37, 16.559], [3.414, 1.487, 14.188], [3.585, 7.235, 19.755], [10.428, 1.112, 14.811], [8.884, 7.292, 21.868], [3.59, 9.046, 23.819], [8.884, 0.293, 21.869], [0.782, 2.049, 23.873], [1.313, 8.96, 17.755], [2.963, 8.708, 16.346], [9.217, 7.177, 16.63], [6.356, 0.3, 22.06], [3.631, 3.795, 21.862], [1.103, 3.798, 22.058], [4.884, 7.298, 23.447], [7.64, 7.253, 18.092], [7.472, 9.049, 22.353], [2.218, 2.049, 22.345], [8.026, 9.101, 20.224], [6.03, 2.048, 23.874], [4.433, 8.838, 18.692], [0.821, 1.731, 16.393], [10.064, 3.54, 17.971], [4.883, 0.297, 23.446], [10.136, 3.797, 23.452], [7.397, 0.698, 15.996], [7.624, 2.1, 20.238], [1.105, 7.297, 22.059], [6.357, 7.299, 22.062], [0.992, 1.887, 18.356], [4.884, 3.798, 23.446], [6.03, 5.547, 23.874], [7.742, 5.515, 20.164], [4.848, 8.225, 16.692], [10.11, 7.946, 18.472], [7.47, 2.049, 22.352], [3.589, 2.046, 23.816], [3.591, 5.549, 23.817], [0.784, 5.547, 23.872], [10.136, 7.297, 23.451], [10.168, 2.054, 19.955], [8.808, 7.277, 19.781], [3.633, 7.294, 21.861], [2.652, 2.148, 20.15], [7.669, 0.834, 18.03], [8.881, 3.796, 21.869], [7.471, 5.549, 22.354], [6.03, 9.05, 23.873], [3.618, 0.075, 19.683], [5.165, 7.484, 14.726], [3.681, 9.401, 13.489], [6.147, 2.184, 18.59], [9.171, 4.028, 16.322], [0.437, 6.91, 13.037], [8.772, 7.232, 14.699], [4.908, 2.159, 15.037], [5.826, 9.15, 13.673], [2.135, 3.774, 18.424], [2.566, 6.489, 12.09], [4.547, 5.714, 14.589], [2.687, 5.285, 20.187], [4.808, 5.436, 12.711], [0.092, 5.74, 16.907], [1.938, 8.022, 14.514], [8.265, 9.593, 10.541], [5.352, 0.928, 19.532], [7.351, 3.697, 18.334], [5.595, 1.849, 16.793], [1.046, 5.392, 18.429], [0.589, 2.147, 13.226], [9.36, 5.94, 13.623], [2.408, 0.334, 18.15], [5.082, 6.227, 16.91]]}, "structure_after_r2SCAN": {"cell_angstrom": [10.5, 10.5, 29.0], "elements": "O O O Si O O Si O O Si Si Si O O Si Si O Si O Si O Si Si Si O O Si O Si O O O Si Si O O Si O O Si O O Si O O O O O O O O O O Si O Si Si O O Si O O O O O O O O Si O O O O Hf Hf O O O O O O O O Hf Hf O O Hf O O O Hf O O O O Hf Hf O O O O Hf O Hf O O O Hf O Hf Hf O O O O O Hf Hf Hf O O O Hf Hf O O Hf O Hf O O O Hf O Hf O O O O Hf O Hf O O Ti Ti O O Ti Yb O O Ti O O O Yb O O O O Ti O Ti O O", "tags": "01101111001111000100001000001101110101111011110100001100111001111000101021211221222121121211111111222211122221221211122112212211122222112112221111111111111111111111111", "positions_angstrom": [[9.99, 1.163, 5.323], [6.281, 0.321, 14.215], [2.961, 5.196, 14.74], [6.334, 0.602, 7.112], [10.252, 8.25, 9.244], [5.285, 5.298, 19.253], [8.192, 2.247, 10.608], [0.453, 9.376, 11.3], [8.33, 4.993, 7.815], [7.31, 4.896, 9.079], [0.197, 1.64, 9.197], [4.491, 8.475, 9.893], [6.818, 7.569, 12.32], [0.732, 2.535, 10.473], [10.016, 8.405, 7.703], [2.273, 7.023, 6.933], [2.165, 5.665, 6.034], [7.758, 6.582, 11.532], [5.89, 4.426, 8.399], [10.462, 2.546, 6.112], [2.137, 4.033, 8.104], [7.879, 7.685, 5.889], [1.228, 5.571, 11.919], [8.198, 4.75, 6.198], [9.816, 9.944, 7.202], [5.176, 10.099, 6.56], [4.969, 8.501, 6.782], [7.59, 0.715, 6.094], [3.335, 2.644, 19.721], [7.226, 6.184, 10.026], [8.616, 7.689, 7.327], [2.202, 5.948, 18.226], [0.164, 2.628, 12.022], [9.635, 8.663, 10.661], [2.608, 6.528, 8.458], [7.772, 3.627, 9.947], [9.007, 10.452, 5.877], [0.715, 4.114, 12.426], [3.577, 4.77, 10.251], [6.929, 10.31, 10.086], [2.521, 0.279, 11.808], [3.49, 7.952, 6.338], [4.104, 5.758, 11.45], [9.224, 7.298, 11.374], [9.16, 1.367, 9.626], [1.446, 9.576, 14.065], [8.546, 9.016, 5.126], [9.036, 2.575, 11.94], [6.987, 0.029, 8.477], [0.841, 7.789, 6.982], [8.214, 6.169, 5.355], [1.482, 3.083, 5.751], [4.611, 7.117, 10.744], [2.768, -0.281, 13.329], [6.249, 7.796, 6.044], [5.566, 3.624, 7.0], [2.333, 5.157, 9.273], [8.149, 5.219, 12.33], [1.235, 0.38, 9.301], [2.477, 4.132, 6.519], [10.492, 2.224, 7.694], [6.933, 1.25, 10.846], [5.552, 9.557, 10.528], [2.954, 9.028, 9.958], [5.239, 3.202, 14.724], [5.664, 2.043, 7.312], [4.088, 3.887, 6.372], [4.992, 8.235, 8.371], [1.803, 10.009, 10.569], [6.736, 4.058, 5.951], [1.084, 5.499, 10.293], [9.41, 3.754, 5.768], [3.712, -0.78, 21.734], [8.895, -0.611, 19.515], [2.3, 4.477, 22.219], [8.976, 9.54, 14.932], [2.451, 7.94, 20.121], [8.921, 0.978, 23.698], [8.923, 7.974, 23.699], [10.513, -1.022, 18.365], [1.185, -0.773, 21.933], [6.436, 2.728, 21.934], [0.863, 7.978, 23.745], [6.625, 4.629, 17.994], [10.217, -0.774, 23.326], [9.795, 3.848, 14.524], [8.754, 1.534, 15.547], [2.301, 7.976, 22.219], [4.831, 2.48, 19.099], [8.922, 4.478, 23.701], [10.347, 4.473, 19.652], [8.991, 2.72, 19.598], [0.562, 7.433, 16.033], [6.272, 8.707, 15.908], [8.191, 4.416, 16.517], [3.461, 0.859, 14.263], [3.642, 6.188, 19.628], [10.443, 0.329, 14.653], [8.964, 6.221, 21.741], [3.671, 7.974, 23.692], [8.965, -0.778, 21.742], [0.862, 0.978, 23.746], [1.448, 7.966, 17.711], [3.072, 7.866, 16.36], [9.451, 6.247, 16.592], [6.437, -0.771, 21.933], [3.711, 2.724, 21.735], [1.183, 2.727, 21.931], [4.964, 6.227, 23.32], [7.815, 6.297, 17.992], [7.552, 7.978, 22.226], [2.299, 0.978, 22.218], [8.128, 8.052, 20.114], [6.11, 0.977, 23.747], [4.493, 7.825, 18.638], [0.819, 0.849, 16.288], [10.185, 2.605, 17.906], [4.964, -0.774, 23.319], [10.217, 2.726, 23.325], [7.502, -0.112, 15.892], [7.668, 1.065, 20.124], [1.186, 6.226, 21.932], [6.438, 6.228, 21.935], [1.033, 0.859, 18.228], [4.964, 2.726, 23.32], [6.111, 4.476, 23.748], [7.808, 4.518, 20.042], [4.98, 7.389, 16.624], [10.292, 6.907, 18.442], [7.551, 0.978, 22.225], [3.669, 0.975, 23.689], [3.671, 4.478, 23.69], [0.864, 4.476, 23.745], [10.216, 6.226, 23.324], [10.191, 1.021, 19.807], [8.932, 6.241, 19.691], [3.713, 6.222, 21.734], [2.705, 1.089, 20.093], [7.802, -0.115, 17.895], [8.962, 2.725, 21.742], [7.552, 4.478, 22.227], [6.111, 7.979, 23.746], [3.692, -0.96, 19.587], [4.82, 6.967, 14.6], [3.691, 8.887, 13.265], [6.217, 1.221, 18.548], [9.407, 3.154, 16.16], [0.482, 6.45, 13.076], [8.744, 6.463, 14.774], [5.045, 1.47, 14.959], [5.771, 8.637, 13.672], [2.244, 2.703, 18.352], [2.7, 6.202, 12.211], [4.656, 5.026, 14.51], [2.753, 4.228, 20.104], [4.984, 5.093, 12.593], [0.273, 4.732, 16.768], [2.296, 7.325, 14.41], [8.262, 9.509, 10.55], [5.429, -0.181, 19.322], [7.418, 2.739, 18.254], [5.739, 1.091, 16.69], [1.14, 4.308, 18.342], [0.497, 1.541, 13.152], [9.456, 5.358, 13.58], [2.476, -0.641, 18.079], [5.426, 5.408, 16.527]]}, "run_times": ["melt and quench of 2 cells with the learned potential PET-MAD, 64 runs (167 atoms): 2,597 to 5,814 s each on 4 vCPUs (AMD EPYC, Intel Xeon).", "r²SCAN relaxation in VASP, 128 runs (167 atoms): 1,083 to 16,173 s each on 16 vCPUs (AMD EPYC, Intel Xeon).", "HSE06 single point in VASP, 4 runs (167 atoms): 1,856 to 2,210 s each on 16 vCPUs (AMD EPYC, Intel Xeon)."]}